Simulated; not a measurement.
{"formula": "ScFeRhSi2", "space_group": "I-4m2", "property": "plasma frequency and Fermi velocity", "method": {"name": "r²SCAN", "program": "The DFT code and BoltzTraP2 26.3.1", "known_error": "In our tests on 28 metals, its plasma frequencies missed the measured ones by 13% in the median and were mostly too high, most of all in the magnets Fe and FeSn, at 1.7 and 2.6 times the measured."}, "notes": ["BoltzTraP2 interpolated the bands from 396 irreducible k-points. The sums over the Fermi surface are at 300 K, without spin–orbit coupling, averaged over magnetic domains. The plasma frequency is Drude's, unscreened. All electrons are taken to have one mean free path λ, which isn't calculated. Correlations that make electrons heavier are left out.", "These are the figures of the magnetic order that is given, and can change much with that order.", "The remaining notes are on the crystal's structure and ground state.", "r²SCAN puts the magnetic metals Cr, Fe and Co too low in energy beside many of their compounds, so one that has been made can seem unstable, most of all where that element is among its competing phases.", "r²SCAN can give a metal moments that are too large, or that the real one lacks, and can choose the wrong order."], "caution": "The crystal's structure or ground state is in some doubt; see the notes after the results.", "structure": {"cell": {"a": 3.93, "c": 9.568}, "sites": [["Sc", "2a", 0, 0, 0], ["Fe", "2c", 0, 0.5, 0.25], ["Rh", "2d", 0, 0.5, 0.75], ["Si", "4e", 0, 0, 0.3764]], "relaxed_in": "r²SCAN", "starting_structure": "a calculated one from the Alexandria database"}, "values": {"plasma_frequency_eV": 3.14, "rms_fermi_velocity_1e5_m_per_s": 3.7, "resistivity_times_mean_free_path_1e-16_ohm_m2": 19.5, "lowest_plasma_frequency_eV": 2.89, "highest_plasma_frequency_eV": 3.58, "resistivity_times_mean_free_path_along_best_axis_1e-16_ohm_m2": 15.5, "resistivity_times_mean_free_path_along_worst_axis_1e-16_ohm_m2": 22.4}, "ground_state": {"method": "r²SCAN", "program": "dft", "energy_above_hull_meV_per_atom": 64, "magnetic_order": "antiferromagnetic"}, "notes_on_the_results": {"notes": ["The plasma frequency is 2.89 eV in the ab plane and 3.58 along c, with a root mean square of 3.14. On their own k-mesh, these sums have 0.41 states per eV and atom at the Fermi level.", "The resistivity times λ is 22.4 × 10⁻¹⁶ Ω m² in the ab plane and 15.5 along c, with a harmonic mean of 19.5.", "The remaining notes are on the crystal's structure and ground state.", "In its magnetic order, a distortion strains the crystal by up to 0.2% and shifts atoms by up to 0.02 Å, which is averaged out in the structure that is given."]}, "run_times": {"this_property": ["r²SCAN single point with band energies, 3 runs (10 atoms, 600 k-points, spin-polarised): from 40 s (bands at 137 k-points) to 58 s (bands at 320 k-points) on 16 vCPUs (AMD EPYC), summing to 2.6 min.", "BoltzTraP2, band interpolation and Boltzmann transport, 2 runs (10 atoms, 14 bands): 4 s (396 irreducible k-points) and 5 s (137 irreducible k-points) on 4 vCPUs (AMD EPYC).", "Together these used 42 vCPU-minutes."]}}